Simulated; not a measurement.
{"formula": "Nb3Ir", "space_group": "Pm-3n", "property": "relaxed structure and ground state", "method": {"name": "r²SCAN", "program": "VASP 6.6.1", "in_general": "The crystal is relaxed with density functional theory in VASP, a plane-wave PAW code, using r²SCAN, a meta-GGA functional, with spin. DFT starts from a learned potential's guess (PET-MAD or PET-OMat) where that lies near the starting structure, and from the starting structure too where the guess goes far. A few collinear magnetic orders are tried wherever a moment survives, and the relaxation keeps the starting symmetry unless such an order lowers it. All this is at 0 K, for perfectly ordered crystals, without zero-point energy, spin–orbit coupling, a Hubbard U or long-range dispersion forces. VASP gives the energies, forces and stresses, and our own optimiser moves the atoms and the cell, with the stress corrected for the finite cutoff."}, "values": {"volume_Å3_per_atom": 17.06, "density_g_per_cm3": 11.46, "formation_energy_eV_per_atom": -0.489, "cohesive_energy_eV_per_atom": 7.07, "band_gap_eV": 0.0, "magnetic_order": "none"}, "structure": {"cell": {"a": 5.149}, "sites": [["Nb", "6c", 0.25, 0, 0.5], ["Ir", "2a", 0, 0, 0]], "relaxed_in": "r²SCAN", "starting_structure": "a measured one from the Crystallography Open Database", "before_relaxation": {"space_group": "Pm-3n", "cell": {"a": 5.131}, "sites": [["Nb", "6c", 0.25, 0, 0.5], ["Ir", "2a", 0, 0, 0]]}}, "measured": ["Measured at an unlisted temperature: a = 5.131 Å (Geller et al., Journal of the American Chemical Society 77, 1502, 1955; COD 4124664). The relaxed volume is 1.1% larger."], "notes_on_the_results": {"notes": ["Relaxed Nb₃Ir: space group Pm-3n, 8 atoms in the primitive cell, 17.06 Å³ per atom, 11.46 g/cm³", "Neighbours: Nb has 10 Nb (2 at 2.57 and 8 at 3.15 Å) and 4 Ir at 2.88 Å. Ir has 12 Nb at 2.88 Å [icosahedron].", "Formation energy: −0.489 eV per atom, from bcc Nb (space group Im-3m) and fcc Ir (space group Fm-3m).", "Magnetism: no moments. No lower state came from starting with parallel spins.", "Band gap (r²SCAN): none, so it is a metal. The density of states at the Fermi level, averaged over about 0.1 eV, is 0.55 per eV per atom."]}, "run_times": {"this_calculation": ["VASP, r²SCAN single point, 4 runs (8 atoms): from 89 s (32 k-points, spin-polarised, light settings) to 3.3 min (500 k-points) on 4 vCPUs (AMD EPYC), summing to 9.6 min.", "The learned potential PET-OMat, finite-difference Hessian to precondition DFT's relaxation (8 atoms): 7 s on 4 vCPUs (Intel Xeon).", "VASP, r²SCAN relaxation (8 atoms, 128 k-points, 2 steps): 3.6 min on 4 vCPUs (AMD EPYC).", "VASP, r²SCAN single point with band energies (8 atoms, 500 k-points, bands at 44 k-points): 5.6 min on 4 vCPUs (AMD EPYC).", "Together these used 75 vCPU-minutes."]}}